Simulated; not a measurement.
{"formula": "Y2Pd5Au", "space_group": "Pbam", "property": "electric field gradients and quadrupole couplings", "method": {"name": "r²SCAN", "program": "our DFT code", "known_error": "These runs use's own PAW data, which differ from the ground state's."}, "notes": ["The gradients are for atoms at rest. Vzz is the tensor's principal value of largest size. A coupling is the size of eQVzz/h, for the isotope's tabulated quadrupole moment Q (Stone, IAEA, INDC(NDS)-0833, 2021). A site's number counts its element's sites in the structure's order.", "Spin–orbit coupling is left out, which can move the gradients at and beside Au. In our tests it moved some heavy elements' by next to nothing, and Bi's in Bi₂Se₃ by over half."], "caution": "Some of these results are doubtful; see the notes after them.", "values": {"sites": {"Y": {"Vzz_1e21_V_per_m2": 0.23, "asymmetry": 0.26}, "Pd1": {"Vzz_1e21_V_per_m2": -9.7, "asymmetry": 0.01, "isotope": "105Pd", "quadrupole_coupling_size_MHz": 155, "highest_NQR_line_MHz": 46.4}, "Pd2": {"Vzz_1e21_V_per_m2": -9.83, "asymmetry": 0.06, "isotope": "105Pd", "quadrupole_coupling_size_MHz": 157, "highest_NQR_line_MHz": 47.0}, "Pd3": {"Vzz_1e21_V_per_m2": -9.99, "asymmetry": 0.05, "isotope": "105Pd", "quadrupole_coupling_size_MHz": 160, "highest_NQR_line_MHz": 47.8}, "Au": {"Vzz_1e21_V_per_m2": -18.0, "asymmetry": 0.12, "Vzz_axis": "at 46° to its shortest bond (to Pd)", "isotope": "197Au", "quadrupole_coupling_size_MHz": 238, "highest_NQR_line_MHz": 119}}}, "structure": {"cell": {"a": 5.792, "b": 11.585, "c": 4.156}, "sites": [["Y", "4g", 0.2341, 0.1296, 0], ["Pd", "2b", 0, 0, 0.5], ["Pd", "4g", 0.2393, 0.3771, 0], ["Pd", "4h", 0.0143, 0.7501, 0.5], ["Au", "2d", 0, 0.5, 0.5]], "relaxed_in": "r²SCAN", "starting_structure": "a calculated one from the Alexandria database"}, "ground_state": {"method": "r²SCAN", "program": "our DFT code", "energy_above_hull_meV_per_atom": 0, "magnetic_order": "none"}, "notes_on_the_results": {"notes": ["Among the atoms of Au, Vzz lies along 2 different directions.", "By Löwdin's projections in our DFT code, Au's d orbitals hold 9.63 electrons, and dxy + dx²−y² − (dxz + dyz)/2 − dz² is −0.03, with z along the axis of Vzz. These counts move charge from anions to cations, so they compare only between sites with like neighbours, and to about 0.03 electron. A positive imbalance makes Vzz more positive, but uneven p orbitals, which aren't counted, often outweigh it.", "The gradient at Pd1, Pd2 and Pd3 is what is left of large parts that cancel. In our repeats of gradients over 0.3 × 10²¹ V/m² that passed our other checks, our DFT code's and VASP's sizes differed by over a quarter at 3 of 36 sites of Pd.", "The gradient at Au is less sure than the known error says. Those of linear gold(I) were 11 to 38% too small, and those of square-planar gold(III) up to 1.9 mm/s off, most of all where the measured one is near zero.", "At Y, Pd1, Pd2 and Pd3, a coarser mesh of k-points may change the gradient by up to a quarter, or by 0.04 × 10²¹ V/m² where it is small."]}, "run_times": {"this_property": ["Our DFT code, r²SCAN single point with electric field gradients (16 atoms, 640 k-points): 4.8 min on 4 vCPUs (Intel Xeon).", "Our DFT code, r²SCAN single point with electric field gradients on a coarser k-mesh as a check (16 atoms, 288 k-points): 1.9 min on 4 vCPUs (Intel Xeon).", "Our DFT code, r²SCAN single point (16 atoms, 288 k-points): 20 s on 16 vCPUs (AMD EPYC).", "Together these used 32 vCPU-minutes."]}}